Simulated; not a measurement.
{"formula": "BaCrO3", "space_group": "C222_1", "property": "relaxed structure and formation energy", "method": {"name": "r²SCAN+U (U = 1 eV on Cr)", "program": "dft", "known_error": "On oxides and halides with a U in our tests, it missed measured formation enthalpies by 0.03 eV per atom and volumes by 1% on average. Its competing phases and elements may have used any of our builds. Put on one zero, their energies agreed within 0.13 meV per atom in nine of ten, but about one magnetic run in fifty ended in another state."}, "notes": ["A learned potential took the relaxation's first steps, and DFT finished it. No distortion of lower symmetry was looked for, except any that an order of spins or orbitals brings, so the crystal may be unstable against one.", "The hull is built from a list of measured and predicted phases of these elements, in the same method. Most of those were relaxed by a learned potential and then loosely by DFT, which in a few left the potential's cell as it was.", "The energies of the metals with a U, and of O₂, F₂ and Cl₂, each have a shift that is fitted to measured formation enthalpies.", "A label such as Ba1 counts that element's sites, in the structure's order.", "The formation energy is relative to bcc Ba, Cr's fitted energy and O₂'s fitted energy.", "Its gap is called direct or indirect in the zone of the magnetic cell, which is twice as large as the crystal's primitive cell and folds its bands.", "r²SCAN+U can choose the wrong magnetic order, or give one to a crystal that really has none.", "With a U, an order of the d orbitals can distort a crystal far more than it really does."], "caution": "Some of these results are doubtful; see the notes after them.", "structure": {"cell": {"a": 5.64, "b": 9.814, "c": 32.244}, "sites": [["Ba", "4b", 0, 0.1727, 0.25], ["Ba", "8c", 0.0089, 0.1634, 0.6784], ["Ba", "8c", 0.0176, 0.4998, 0.6058], ["Ba", "8c", 0.0217, 0.1666, 0.5399], ["Cr", "4a", 0.4832, 0, 0], ["Cr", "8c", 0.0041, 0.4976, 0.71], ["Cr", "8c", 0.0109, 0.1666, 0.3541], ["Cr", "8c", 0.0147, 0.1677, 0.4345], ["O", "4b", 0, 0.65, 0.25], ["O", "8c", 0.01, 0.3413, 0.3209], ["O", "8c", 0.0192, 0.0207, 0.3944], ["O", "8c", 0.0265, 0.3293, 0.4654], ["O", "8c", 0.2029, 0.2413, 0.1066], ["O", "8c", 0.2118, 0.4196, 0.9666], ["O", "8c", 0.2224, 0.0822, 0.0342], ["O", "8c", 0.2218, 0.433, 0.2506], ["O", "8c", 0.234, 0.2392, 0.3937], ["O", "8c", 0.2355, 0.0898, 0.1772], ["O", "8c", 0.238, 0.411, 0.8219]], "relaxed_in": "r²SCAN+U (U = 1 eV on Cr)", "before_relaxation": {"source": "a calculated one from the Materials Project", "space_group": "P6_3/mmc", "cell": {"a": 5.741, "c": 32.846}, "sites": [["Ba", "2c", "1/3", "2/3", 0.25], ["Ba", "4e", 0, 0, 0.1058], ["Ba", "4f", "1/3", "2/3", 0.539], ["Ba", "4f", "1/3", "2/3", 0.6788], ["Cr", "2a", 0, 0, 0], ["Cr", "4e", 0, 0, 0.21], ["Cr", "4f", "1/3", "2/3", 0.0651], ["Cr", "4f", "1/3", "2/3", 0.1455], ["O", "6h", 0.853, 0.706, 0.25], ["O", "12k", 0.1645, 0.329, 0.1782], ["O", "12k", 0.17, 0.34, 0.0347], ["O", "12k", 0.4796, 0.9592, 0.1065]]}}, "values": {"formation_energy_eV_per_atom": -2.601, "energy_above_hull_meV_per_atom": 58, "band_gap_eV": 0.45, "gap_is_direct": false, "least_direct_gap_eV": 0.52, "density_g_per_cm3": 6.18, "volume_Å3_per_atom": 12.75, "magnetic_order": "antiferromagnetic", "kind_of_order_is_decided_in_this_method": true, "net_moment_μB_per_formula_unit": 0.0, "dimensions_of_bonding": 3, "is_polar": false, "nearest_neighbours_Å": {"Cr–O": 1.86, "Ba–O": 2.78}, "neighbours": {"Ba1, Ba3 and Ba4": "12 O at 2.78 to 2.93 Å", "Ba2": "12 O at 2.80 to 2.98 Å [BaO₁₂ cuboctahedron]", "Cr1 and Cr4": "6 O at 1.86 to 2.05 Å [CrO₆ octahedron, angles 79 to 97°]", "Cr2 and Cr3": "6 O at 1.87 to 2.02 Å [CrO₆ octahedron, angles 79 to 96°]", "O1, O3, O5, O8 and O9": "2 Cr at 1.89 to 1.95 Å (83 to 85° apart) and 4 Ba at 2.80 to 2.98 Å", "O2, O4, O6, O7, O10 and O11": "2 Cr at 1.86 to 2.05 Å (175 to 179° apart) and 4 Ba at 2.78 to 2.93 Å"}, "shortest_distances_of_other_pairs_Å": {"Cr–Cr": 2.58, "Ba–Cr": 3.33, "Ba–Ba": 3.87}, "lowest_mixture_of_other_formulas": [{"formula": "Ba3Cr2O8", "space_group": "C2", "share_of_atoms": 0.65, "formation_energy_eV_per_atom": -2.686, "structure_is_from": "the Materials Project"}, {"formula": "BaCr2O4", "space_group": "Pmmn", "share_of_atoms": 0.35, "formation_energy_eV_per_atom": -2.611, "structure_is_from": "the Materials Project"}], "energy_above_that_mixture_meV_per_atom": 58}, "notes_on_the_results": {"notes": ["The crystal's relaxation began in space group P6_3/mmc with 70 atoms in the primitive cell, and didn't keep that symmetry.", "Through their 12 O, Ba1 and Ba3 each share faces with 6 Ba and 8 Cr, and corners with 12 Ba. Through its 12 O, Ba2 shares faces with 8 Ba and 6 Cr, and corners with 6 Ba and 6 Cr. Through its 12 O, Ba4 shares faces with 7 Ba and 7 Cr, and corners with 9 Ba and 3 Cr. Through its 6 O, Cr1 shares faces with 8 Ba, and corners with 6 Cr (Cr–O–Cr 175 to 177°). Through their 6 O, Cr2 to Cr4 each share faces with 7 Ba and 1 Cr, and corners with 3 Ba and 3 Cr (Cr–O–Cr 175 to 179°).", "Another structure of this formula, one from the Materials Project in space group P6_3/mmc, lies 6 meV per atom above the crystal.", "Occupations of the d shells' natural orbitals, out of 1 for each spin, with U = 1 eV on Cr: Cr1, majority 0.97, 0.96, 0.49, 0.41, 0.33 and minority 0.31, 0.28, 0.20, 0.16 × 2; Cr2, majority 0.97, 0.93, 0.44, 0.43, 0.36 and minority 0.33, 0.31, 0.21, 0.16, 0.15; Cr4, majority 0.97, 0.95, 0.43 × 2, 0.36 and minority 0.33, 0.30, 0.22, 0.16, 0.15; Cr3, majority 0.97, 0.95, 0.46, 0.42, 0.36 and minority 0.33, 0.31, 0.20, 0.16, 0.15.", "The electrons with a U may settle in several states, and this is the lowest that a search found in this cell. The orbitals with a U have less symmetry than the starting structure, and the atoms were free to follow.", "In our tests on oxides of tetravalent or pentavalent Cr, so narrow a gap in r²SCAN with a U was typically a quarter of HSE06's. So it may be several times too narrow, though the only one that we could set against measurement was too wide."]}, "run_times": {"relaxation_and_ground_state": ["The learned potential PET-OMat, first guess at the structure, which DFT may not use (70 atoms): 12 s on 4 vCPUs (AMD EPYC).", "r²SCAN+U single point, 105 runs: from 18 s (70 atoms, 16 k-points, spin-polarised) to 5.8 min (140 atoms, 24 k-points, spin-polarised) on 16 vCPUs (AMD EPYC), summing to 2.8 h.", "r²SCAN+U search for the lowest filling of the orbitals, 3 runs (spin-polarised, light settings): from 4.7 min (140 atoms, 4 k-points) to 40 min (70 atoms, 9 k-points) on 16 vCPUs (AMD EPYC), summing to 60 min.", "r²SCAN+U single point (70 atoms, 16 k-points, spin-polarised): 28 min on 16 vCPUs (AMD EPYC).", "r²SCAN+U relaxation, 9 runs (spin-polarised): from 3.1 min (70 atoms, 25 k-points, 7 steps) to 25 min (70 atoms, 48 k-points, 28 steps) on 16 vCPUs (AMD EPYC), summing to 64 min.", "r²SCAN+U single point with band energies, 2 runs (140 atoms, 24 k-points, spin-polarised): 11 min (bands at 25 k-points) and 16 min (bands at 57 k-points) on 16 vCPUs (AMD EPYC).", "Together these used 93 vCPU-hours."]}}